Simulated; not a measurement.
{"formula": "In2Sn", "space_group": "I4/mmm", "property": "relaxed structure and formation energy", "method": {"name": "r²SCAN", "program": "dft", "known_error": "On alloys and other crystals with few anions or none in our tests, it missed measured formation enthalpies by 0.05 eV per atom and volumes by 1.5% on average. Its competing phases and elements may have used any of our builds. Put on one zero, their energies agreed within 0.13 meV per atom in nine of ten, but about one magnetic run in fifty ended in another state."}, "notes": ["DFT took every step of the relaxation. No distortion of lower symmetry was looked for, except any that an order of spins or orbitals brings, so the crystal may be unstable against one.", "The hull is built from a list of measured and predicted phases of these elements, in the same method. Most of those were relaxed by a learned potential and then loosely by DFT, which in a few left the potential's cell as it was.", "The states at the Fermi level are averaged over about 0.1 eV.", "The formation energy is relative to tetragonal In and grey Sn.", "r²SCAN puts grey tin, the reference for Sn, about 0.1 eV per atom too far below white tin, the metal (against the real difference in Mehl et al., arXiv:2010.07168). So a metal's formation energy can be about 0.1 eV too high for each Sn atom, as our fit to measured intermetallics also finds, with a wide scatter. That changes its energy above the hull only where elemental Sn is a competing phase."], "structure": {"cell": {"a": 3.232, "c": 15.382}, "sites": [["In", "4e", 0, 0, 0.3334], ["Sn", "2a", 0, 0, 0]], "relaxed_in": "r²SCAN", "before_relaxation": {"source": "a calculated one from the Alexandria database", "space_group": "Fmmm", "cell": {"a": 4.534, "b": 4.91, "c": 14.865}, "sites": [["In", "8i", 0, 0, 0.3348], ["Sn", "4a", 0, 0, 0]]}}, "values": {"formation_energy_eV_per_atom": 0.079, "energy_above_hull_meV_per_atom": 91, "cohesive_energy_eV_per_atom": 2.61, "band_gap_eV": 0.0, "states_at_fermi_level_per_eV_per_atom": 0.47, "unenhanced_sommerfeld_coefficient_mJ_per_K2_per_mol_of_atoms": 1.11, "density_g_per_cm3": 7.2, "volume_Å3_per_atom": 26.79, "magnetic_order": "none", "formation_energy_with_spin_orbit_eV_per_atom": 0.08, "band_gap_with_spin_orbit_eV": 0.0, "states_at_fermi_level_with_spin_orbit_per_eV_per_atom": 0.47, "dimensions_of_bonding": 3, "is_polar": false, "nearest_neighbours_Å": {"In–In": 3.23, "Sn–Sn": 3.23}, "neighbours": {"In": "8 In (4 at 3.23 and 4 at 3.44 Å) and 4 Sn at 3.43 Å [cuboctahedron]", "Sn": "4 Sn at 3.23 Å and 8 In at 3.43 Å [cuboctahedron]"}, "lowest_mixture_of_other_formulas": [{"formula": "In", "space_group": "Cmce", "share_of_atoms": 0.667, "formation_energy_eV_per_atom": -0.019, "lies_below_the_elements_reference": true, "structure_is_by_analogy": true}, {"formula": "Sn", "share_of_atoms": 0.333}], "energy_above_that_mixture_meV_per_atom": 91}, "notes_on_the_results": {"notes": ["The values with spin–orbit coupling rest on a further run, with no atom moved. All the others leave it out. The coupling's change in the states at the Fermi level is only rough, above all near a band's edge, since its tetrahedra aren't corrected for the bands' curvature.", "The crystal's relaxation began in space group Fmmm with 3 atoms in the primitive cell, and ended within 0.03 Å of the higher symmetry of space group I4/mmm.", "Another structure of this formula, one from Alexandria in space group Cmmm, lies 17 meV per atom below the crystal. That structure has a formation energy of 0.062 eV per atom and 27.2 Å³ per atom, and is listed with 6 atoms in its primitive cell. On its own mesh of k-points, that structure's gap is zero in r²SCAN.", "No lower state came from starting with parallel or opposed spins."]}, "run_times": {"relaxation_and_ground_state": ["The learned potential PET-MAD, first guess at the structure, which DFT may not use (3 atoms): 10 s on 4 vCPUs (Intel Xeon).", "r²SCAN single point, 16 runs: from 5 s (3 atoms, 384 k-points, light settings) to 13 s (3 atoms, 448 k-points, spin-polarised, light settings) on 4 vCPUs (AMD EPYC), summing to 2.3 min.", "r²SCAN single point, 2 runs (6 atoms, spin-polarised, light settings): 7 s (192 k-points) and 9 s (288 k-points) on 16 vCPUs (AMD EPYC).", "r²SCAN relaxation, 5 runs (3 atoms): from 9 s (189 k-points, 4 steps) to 28 s (576 k-points, 15 steps) on 4 vCPUs (AMD EPYC), summing to 73 s.", "r²SCAN relaxation, 2 runs (3 atoms, 2,700 k-points): 14 s (8 steps) and 29 s (14 steps) on 16 vCPUs (AMD EPYC).", "r²SCAN single point with band energies (3 atoms, 576 k-points, bands at 466 k-points): 16 s on 4 vCPUs (AMD EPYC).", "r²SCAN single point with density of states (3 atoms, 1,944 k-points): 16 s on 4 vCPUs (AMD EPYC).", "r²SCAN+SOC single point with density of states (3 atoms, 1,944 k-points): 20 s on 16 vCPUs (AMD EPYC).", "Together these used 38 vCPU-minutes."]}}